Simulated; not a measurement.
{"formula": "Ti2Ge", "space_group": "Pnma", "property": "plasma frequency and Fermi velocity", "method": {"name": "r²SCAN", "program": "The DFT code and BoltzTraP2 26.3.1", "known_error": "In our tests on 28 metals, its plasma frequencies missed the measured ones by 13% in the median and were mostly too high, most of all in the magnets Fe and FeSn, at 1.7 and 2.6 times the measured."}, "notes": ["BoltzTraP2 interpolated the bands from 1078 irreducible k-points. The sums over the Fermi surface are at 300 K, without spin–orbit coupling. The plasma frequency is Drude's, unscreened. All electrons are taken to have one mean free path λ, which isn't calculated. Correlations that make electrons heavier are left out.", "These are the figures of the magnetic order that is given, and can change much with that order.", "The remaining notes are on the crystal's structure and ground state.", "r²SCAN can give a metal moments that are too large, or that the real one lacks, and can choose the wrong order."], "caution": "The crystal's structure or ground state is in some doubt; see the notes after the results.", "values": {"plasma_frequency_eV": 2.1, "rms_fermi_velocity_1e5_m_per_s": 2.42, "resistivity_times_mean_free_path_1e-16_ohm_m2": 28.5, "lowest_plasma_frequency_eV": 1.37, "highest_plasma_frequency_eV": 3.03, "resistivity_times_mean_free_path_along_best_axis_1e-16_ohm_m2": 14.2, "resistivity_times_mean_free_path_along_worst_axis_1e-16_ohm_m2": 62.3}, "structure": {"cell": {"a": 6.726, "b": 3.575, "c": 8.213}, "sites": [["Ti", "4c", 0.0511, 0.25, 0.1669], ["Ti", "4c", 0.1295, 0.25, 0.564], ["Ge", "4c", 0.2404, 0.25, 0.8633]], "relaxed_in": "r²SCAN", "starting_structure": "a calculated one from the Alexandria database"}, "ground_state": {"method": "r²SCAN", "program": "dft", "energy_above_hull_meV_per_atom": 37, "magnetic_order": "antiferromagnetic", "kind_of_order_is_decided_in_this_method": false}, "notes_on_the_results": {"notes": ["The plasma frequency is 3.03 eV along b, 1.47 along a and 1.37 along c, with a root mean square of 2.10. On their own k-mesh, these sums have 0.47 states per eV and atom at the Fermi level.", "The resistivity times λ is 14.2 × 10⁻¹⁶ Ω m² along b, 52.7 along a and 62.3 along c, with a harmonic mean of 28.5.", "The remaining notes are on the crystal's structure and ground state.", "The crystal lies 37 meV per atom above another structure of this formula, one from Alexandria in space group P-62m.", "The magnetic order is undecided, since the lowest states are too close to rank with confidence.", "In its magnetic order, a distortion strains the crystal by up to 0.4% and shifts atoms by up to 0.01 Å, which is averaged out in the structure that is given."]}, "run_times": {"this_property": ["r²SCAN single point with band energies, 9 runs (24 atoms, 210 k-points, spin-polarised): from 85 s (bands at 400 k-points) to 5.2 min (bands at 320 k-points) on 16 vCPUs, summing to 30 min.", "BoltzTraP2, band interpolation and Boltzmann transport, 4 runs (24 atoms, 30 bands): from 4 s (64 irreducible k-points) to 8 s (1,078 irreducible k-points) on 4 vCPUs (Intel Xeon), summing to 22 s.", "Together these used 7.9 vCPU-hours."]}}